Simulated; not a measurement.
{"formula": "CoRu3", "space_group": "Pmmn", "property": "plasma frequency and Fermi velocity", "method": {"name": "r²SCAN", "program": "The DFT code and BoltzTraP2 26.3.1", "known_error": "In our tests on 28 metals, its plasma frequencies missed the measured ones by 13% in the median and were mostly too high, most of all in the magnets Fe and FeSn, at 1.7 and 2.6 times the measured."}, "notes": ["BoltzTraP2 interpolated the bands from 15805 irreducible k-points. The sums over the Fermi surface are at 300 K, without spin–orbit coupling, averaged over magnetic domains. The plasma frequency is Drude's, unscreened. All electrons are taken to have one mean free path λ, which isn't calculated. Correlations that make electrons heavier are left out.", "These are the figures of the magnetic order that is given, and can change much with that order.", "The remaining notes are on the crystal's structure and ground state.", "r²SCAN puts the magnetic metals Cr, Fe and Co too low in energy beside many of their compounds, so one that has been made can seem unstable, most of all where that element is among its competing phases.", "r²SCAN can give a metal moments that are too large, or that the real one lacks, and can choose the wrong order."], "structure": {"origin_choice": 2, "cell": {"a": 4.189, "b": 5.3, "c": 4.617}, "sites": [["Co", "2a", 0.25, 0.25, 0.1615], ["Ru", "2b", 0.25, 0.75, 0.1577], ["Ru", "4e", 0.25, 0.5028, 0.6694]], "relaxed_in": "r²SCAN", "starting_structure": "a calculated one from the Alexandria database"}, "values": {"plasma_frequency_eV": 3.62, "rms_fermi_velocity_1e5_m_per_s": 2.65, "resistivity_times_mean_free_path_1e-16_ohm_m2": 11.1, "lowest_plasma_frequency_eV": 3.03, "highest_plasma_frequency_eV": 4.19, "resistivity_times_mean_free_path_along_best_axis_1e-16_ohm_m2": 7.95, "resistivity_times_mean_free_path_along_worst_axis_1e-16_ohm_m2": 15.6}, "ground_state": {"method": "r²SCAN", "program": "dft", "energy_above_hull_meV_per_atom": 123, "magnetic_order": "antiferromagnetic"}, "notes_on_the_results": {"notes": ["The plasma frequency is 4.19 eV along a, 3.53 along b and 3.03 along c, with a root mean square of 3.62. On their own k-mesh, these sums have 0.91 states per eV and atom at the Fermi level.", "The resistivity times λ is 7.95 × 10⁻¹⁶ Ω m² along a, 12.3 along b and 15.6 along c, with a harmonic mean of 11.1."]}, "run_times": {"this_property": ["r²SCAN single point with band energies, 79 runs (16 atoms, 432 k-points, spin-polarised): from 56 s (bands at 100 k-points) to 1.9 min (bands at 329 k-points) on 16 vCPUs (AMD EPYC), summing to 1.8 h.", "BoltzTraP2, band interpolation and Boltzmann transport, 4 runs (16 atoms): from 6 s (26 bands, 100 irreducible k-points) to 27 s (28 bands, 2,064 irreducible k-points) on 4 vCPUs (AMD EPYC), summing to 48 s.", "BoltzTraP2, band interpolation and Boltzmann transport, 2 runs (16 atoms, 28 bands): 2.1 min (5,598 irreducible k-points) and 14 min (15,805 irreducible k-points) on 32 vCPUs.", "Together these used 38 vCPU-hours."]}}